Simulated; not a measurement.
{"formula": "PbSnS2", "space_group": "Pmc2_1", "property": "Bader charges", "method": {"name": "r²SCAN+rVV10, with Bader's analysis of the density", "program": "our DFT code", "known_error": "In our tests on over 100 crystals, our DFT code's and VASP's mean charges of an element differed by 0.01 e in the median, and by about 0.3 e at most, in perchlorates, where our DFT code's match a calculation with all the electrons."}, "notes": ["A Bader charge is not an oxidation state: in a salt it's usually smaller, and in an alloy it also counts how the atoms share the space.", "Our own script averages the atoms' charges, and gives any maximum of the density on a bond between two like atoms of a non-metal or metalloid to those atoms.", "The values leave out spin–orbit coupling.", "The remaining notes are on the crystal's structure and ground state.", "Without spin–orbit coupling, the gap in r²SCAN+rVV10 of a compound of Pb, Bi or Po can be far wider than the real one, as it is in PbTe and Bi₂Te₃.", "With spin–orbit coupling a gap in r²SCAN+rVV10 is usually too narrow, so it needn't be nearer the real one than the gap without."], "caution": "The crystal's structure or ground state is in some doubt; see the notes after the results.", "structure": {"cell": {"a": 4.054, "b": 4.346, "c": 11.448}, "sites": [["Pb", "2a", 0, 0.1352, 0], ["Sn", "2b", 0.5, 0.3781, 0.2399], ["S", "2a", 0, 0.2323, 0.7568], ["S", "2b", 0.5, 0.2966, 0.461]], "relaxed_in": "r²SCAN+rVV10", "starting_structure": "a calculated one from the Materials Project"}, "values": {"mean_charges_e": {"Pb": 1.03, "Sn": 1.0, "S": -1.01}, "mean_basin_volumes_Å3": {"Pb": 24.0, "Sn": 23.1, "S": 26.9}}, "ground_state": {"method": "r²SCAN+rVV10", "program": "our DFT code", "energy_above_hull_meV_per_atom": 0, "magnetic_order": "none"}, "notes_on_the_results": {"notes": ["The remaining notes are on the crystal's structure and ground state.", "Learned potentials relaxed some other structures of this formula and put them higher, and DFT didn't calculate them, so one may still be lower."]}, "run_times": {"this_property": ["Our DFT code, r²SCAN+rVV10 single point with Bader charges (8 atoms, 196 k-points): 22 s on 4 vCPUs (Intel Xeon)."]}}